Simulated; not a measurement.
{"formula": "SrSnSb2", "space_group": "I4/mcm", "property": "orbital make-up of the electronic states", "method": {"name": "r²SCAN+rVV10, with Löwdin's projections of the states", "program": "our DFT code", "known_error": "In our tests on 61 crystals, our DFT code and VASP agreed within 0.05 eV on a centre and 1 point on a share nine times in ten, but another choice of orbitals often changes a share by 10 to 60% of itself, and typically moves a centre by 0.1 eV, or by 0.3 for an early metal's d and 0.7 for a metal's p."}, "notes": ["Our DFT code projects the states on free atoms' orbitals, made orthogonal by Löwdin's method, and our own script averages over energy, so counts and shares are approximate.", "A shell's centre is the mean energy of the middle 80% of its filled states, over all its element's atoms, and its marks are the means around their 10% and 90% points. Its count includes its share of the bonds, so a formally empty shell has one too.", "Energies are from the Fermi level, and states are counted down to −17 eV. A shell may have gaps between its marks, so its centre is a mean and needn't be a level. Weight in a distant band can pull a mark far out, and the centre too.", "Densities of states are of both spins, and are converged to about 5%, except beside narrow peaks and in dips. Those at the Fermi level are averaged over about 0.1 eV, so beside a steep edge they take in its tail.", "The rest of the states lies in shells that aren't named, such as most elements' outer s, or in no orbital, as between the atoms. Most metals' empty p shells aren't projected on, so their neighbours' counts and shares take in part of that weight.", "The empty d shell of Sr is projected on for the shares, and not for the counts.", "The d shell of Sr is wide enough to take in part of the neighbours' states, so its weight at the Fermi level can be too high.", "These states are calculated without spin–orbit coupling, which would split Sb 5p and Sn 5p."], "values": {"filled_shells": {"Sn 5s": {"electrons_per_atom": 1.5, "centre_eV": -7.64, "lower_mark_eV": -10.9, "upper_mark_eV": -4.4}, "Sn 5p": {"electrons_per_atom": 2.4, "centre_eV": null, "lower_mark_eV": null, "upper_mark_eV": -1.3}, "Sb 5s": {"electrons_per_atom": 1.7, "centre_eV": -8.86, "lower_mark_eV": -10.7, "upper_mark_eV": -4.7}, "Sb 5p": {"electrons_per_atom": 3.9, "centre_eV": -2.16, "lower_mark_eV": -5.0, "upper_mark_eV": -0.7}}, "states_at_the_fermi_level_per_eV_per_atom": 0.14, "mean_states_per_eV_per_atom_in_ranges_from_the_fermi_level": {"−1.5 to 0 eV": 0.52, "−0.3 to 0 eV": 0.19, "0 to 0.3 eV": 0.15, "0 to 1.5 eV": 0.25}, "shares_at_the_fermi_level_percent": {"Sb 5p": 69, "Sr 4d": 11, "Sn 5s": 8, "Sn 5p": 7, "Sb 5s": 3, "the rest": 3}, "states_at_the_fermi_level_per_eV_per_atom_of_its_element": {"Sr 4d": 0.06, "Sn 5s": 0.047, "Sn 5p": 0.039, "Sb 5s": 0.008, "Sb 5p": 0.2}}, "structure": {"cell": {"a": 8.248, "c": 7.297}, "sites": [["Sr", "4a", 0, 0, 0.25], ["Sn", "4b", 0, 0.5, 0.25], ["Sb", "8h", 0.1907, 0.6907, 0]], "relaxed_in": "r²SCAN+rVV10", "starting_structure": "a calculated one from the Alexandria database"}, "ground_state": {"method": "r²SCAN+rVV10", "program": "our DFT code", "energy_above_hull_meV_per_atom": 20, "magnetic_order": "none"}, "notes_on_the_results": {"notes": ["Part of Sn 5p lies far down, among the s bands, which pull its lower mark down to −9.5 eV, and can pull its centre too, which comes out at −3.86 eV, so neither is given as a value.", "Within 1.5 eV of the Fermi level the density of states, per eV and atom and averaged over about 0.1 eV, is highest (0.86) at the lower end of that range. Within 1.5 eV of the Fermi level it is lowest (0.13) at +0.10 eV."]}, "run_times": {"this_property": ["Our DFT code, r²SCAN+rVV10 single point with density of states, 2 runs (8 atoms, 7×7×7 k-mesh, 12×12×12 k-mesh for the density of states): 19 to 23 s each on 16 vCPUs (AMD EPYC).", "Of these, the runs added for the analysis of the shells (methods run: r²SCAN+rVV10) used 5.1 vCPU-minutes.", "Of these, the runs added for the analysis of the Fermi level (methods run: r²SCAN+rVV10) used 6.1 vCPU-minutes.", "A calculation may also rest on runs that weren't added for it."]}}